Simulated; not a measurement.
{"formula": "Nb5VRh2", "space_group": "P-4m2", "property": "magnetic ground state among collinear orders", "method": {"name": "r²SCAN", "program": "dft", "known_error": "On metals of V to Ni other than oxides and halides in our tests, it told rightly whether a magnet has a net moment or is an antiferromagnet in 82 of 96, made strong magnets' net moments 14% too large on average, and gave moments to 13 of 22 that have no magnetic order. Its competing phases and elements may have used any of our builds. Put on one zero, their energies agreed within 0.13 meV per atom in nine of ten, but about one magnetic run in fifty ended in another state."}, "notes": ["The moments are spins alone, and a site's is that within a sphere whose radius is about 0.4 of its atom's shortest bond.", "A label such as Nb1 counts that element's sites, in the structure's order.", "The polarisation is averaged over about 0.1 eV.", "Moments that are too large can reverse the polarisation's sign, as they do in iron.", "In our tests r²SCAN made most magnetic metals' net moments too large, a few by over half. A weak moment can be several times too large, and even a large one may not be real."], "caution": "Some of these results are doubtful; see the notes after them.", "structure": {"cell": {"a": 5.104, "c": 5.064}, "sites": [["Nb", "1a", 0, 0, 0], ["Nb", "4k", 0.249, 0.5, 0.2554], ["V", "1d", 0, 0, 0.5], ["Rh", "2g", 0, 0.5, 0.7533]], "relaxed_in": "r²SCAN", "starting_structure": "a calculated one from the Open Quantum Materials Database"}, "values": {"magnetic_order": "ferromagnetic", "kind_of_order_is_decided_in_this_method": false, "net_moment_μB_per_formula_unit": 0.51, "magnetisation_T": 0.045, "site_moments_μB": {"Nb1": -0.1, "V": 0.69}, "spin_polarisation_at_fermi_level_percent": 7, "list_of_orders": [{"order": "spins opposed in all of the V–V pairs at 5.06 Å and none at 5.10 Å", "energy_meV_per_magnetic_atom": -6.2}, {"order": "parallel spins", "energy_meV_per_magnetic_atom": 0}, {"order": "spins opposed in all of the V–V pairs at 5.06 Å and all at 5.10 Å", "energy_meV_per_magnetic_atom": 0.8}, {"order": "no moments", "energy_meV_per_magnetic_atom": 18.7}]}, "ground_state": {"method": "r²SCAN", "program": "dft", "energy_above_hull_meV_per_atom": 29}, "notes_on_the_results": {"notes": ["By their coarse meshes of k-points, the list's energies can be several meV off.", "The magnetic order is undecided, since the lowest states are too close to rank with confidence. One of them has opposed spins and no net moment, and the values are for another.", "No state is clearly lower than this one, of those found from seven collinear starts. The list's distances and energies, per V, are from rougher runs with fewer k-points, on the structure relaxed from parallel spins. With the two compared states relaxed and with the full k-points, the best other state lies 0.1 meV per V lower. That is so slight that parallel spins are shown by convention."]}}